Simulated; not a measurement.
{"property": "hyperfine couplings of a paramagnetic defect, as ESR and ENDOR would see them", "host": "4H-SiC", "formula": "SiC", "defect": "Mg on a site of Si next to a vacancy of C", "symbol": "Mg_Si–v_C", "charge": -1, "spin_S": "1/2", "lies_on": "the hexagonal site of C and the quasi-cubic site of Si", "method": "Every coupling is calculated by DFT, and not measured, in the plane-wave PAW program VASP 6.6.1 (a patched build), with the tensors as in Szász, Hornos, Marsman and Gali (Phys. Rev. B 88, 075202). Each is under its method's name: the screened hybrid HSE06; DD-PBE0, an unscreened hybrid with a share of 1/ε∞ = 0.151 of exact exchange (with ε∞ from r²SCAN in our DFT code); the meta-GGA r²SCAN; or the GGA PBEsol. With less exact exchange a trapped carrier tends to spread further. The cell has 160 sites, on r²SCAN's lattice from our DFT code, with the Γ point alone, a cutoff of 405 eV and the PAW files C, Mg_pv and Si_GW. The starting structure and the spin came from an earlier search over sites, shapes and spins, in r²SCAN and HSE06 in our DFT code. HSE06 relaxed it at that spin, aiming at forces under 0.05 eV/Å. Each method was then made self-consistent at that one structure and spin, from HSE06's orbitals. To show the one k-point's error, which is probably smaller in the hybrids, PBEsol was also run on a 2×2×2 Monkhorst–Pack mesh. The contact term includes VASP's perturbative term for the core's polarisation at C, which VASP finds with a GGA's potential in every method. It leaves out the frozen core's polarisation at Mg and Si. The calculation is scalar-relativistic, with no spin–orbit coupling, and so has no g shift and no orbital term. It has no vibrations either. Nuclear spins, moments and abundances are from EasySpin's table, after Stone (IAEA INDC(NDS)-0658 and 0650).", "lab_check": "For nuclei other than transition-metal guests' own, the method passed its check against 73 measured couplings of 45 centres: HSE06's median error in a coupling's size was 7%, with 65 within 30%. DD-PBE0's was 7%, r²SCAN's 10% and PBEsol's 19%. HSE06's median error in 16 measured quadrupole couplings' sizes was 8%, and 58 of 71 centres had the point group of their source's model. Signs weren't checked, and many of the measured values were read from abstracts or from others' tables. Another 8 measured centres have no finished calculation.", "known_error": "In tests in HSE06 on a few centres, the largest coupling of the atom with the most spin changed by up to 7% in a cell twice as large (5 centres, in SiC, AlN, Si₃N₄ and HfO₂), by up to 3% with a higher cutoff and finer grids (9 centres), and by under 1% when relaxed further (10). In the first two of those tests, weaker couplings changed by up to 11% and 6%. All of those were at the Γ point. For five more centres in smaller cells of InGaZnO₄, In₂O₃ and ZnO, three of them at a mean-value point, the higher cutoff and finer grids changed none by over 4%. In narrower gaps the spin reaches further, and the errors are larger: for Se⁺ in Si, in PBEsol, 512 sites on a mesh changed the nearest Si's coupling by about 20%, and a weaker one by over a factor of two. Each PAW file was tested on a few small radicals or free ions, against all-electron X2C in PySCF in the same functional, with the coupling's operator by our own code. Each isotope below has VASP's error in a for the worst test with s-like spin, and for the worst with pure p or d spin, whose a comes from polarisation alone, where there was such a test. Those errors are percentages of the all-electron HSE06 value, and a positive one lies on the side away from zero. With p or d spin, much of r²SCAN's and PBEsol's difference from HSE06 in a is this error in the core's treatment, so b and the atoms' spins compare the functionals more fairly. The field gradients weren't tested in that way. Quadrupole couplings of B, Zn, Ga, Ge and In may be somewhat off. Searching 61 defects again, with three times the random moves, found a lower state at 7 of their 183 stable charges (4%).", "definitions": "Couplings are for H = S·A·I, with the state's whole spin S, and include the sign of the isotope's magnetic moment. The isotropic part a is the contact term. The axial part b is half of the dipolar principal value of largest size, so an axial tensor has a + 2b along its axis and a − b across it. At g = 2, 28.0 MHz splits a line by 1 mT. Vzz is the electric field gradient's principal value of largest size, and η is |Vxx − Vyy|/|Vzz|. In the methods other than HSE06, b and Vzz are from the principal values whose axes lie nearest to HSE06's. An atom's spin is the net spin, in electrons, of all the space that is nearer to it than to any other atom, so a vacancy's is shared among its neighbours. The parts by angular momentum are those within its PAW sphere, which misses much of a diffuse orbital and can take in some of a neighbour's. Places are in Å from the defect's middle. They and the axes are in the Cartesian frame of the primitive cell below. A small v is a vacancy.", "structure_in_HSE06": {"in_words": "One Mg lies on a 4-fold site of Si, with 3 C at 2.09 to 2.12 Å. A 4-fold site of C is empty, 1.74 Å from the Mg.", "atoms_as_element_x_y_z_spin": ["Mg 0.00 0.83 0.27 0.03", "Si 1.47 -1.75 0.41 0.10", "Si -1.48 -1.75 0.41 0.10", "Si 0.00 -0.80 -2.26 0.39", "C 1.68 1.91 -0.34 0.00", "C -1.68 1.91 -0.34 0.00", "C 0.00 0.93 2.39 0.01"]}, "spin_on_all_atoms_by_element": {"HSE06": {"C": 0.25, "Mg": 0.03, "Si": 0.71}, "DD-PBE0": {"C": 0.26, "Mg": 0.03, "Si": 0.71}, "r²SCAN": {"C": 0.25, "Mg": 0.03, "Si": 0.72}, "PBEsol": {"C": 0.28, "Mg": 0.03, "Si": 0.69}, "PBEsol on the mesh": {"C": 0.28, "Mg": 0.03, "Si": 0.69}}, "isotopes": {"²⁵Mg": {"I": "5/2", "γ/2π_MHz/T": -2.608, "Q_barn": 0.199, "natural_abundance_percent": 10.0, "tests_on_radicals": {"with s-like spin": {"all_electron_a_in_HSE06_MHz": -177, "VASP's_error_percent": {"HSE06": 0, "r²SCAN": -6, "PBEsol": 0}}, "VASP's_error_in_b_in_HSE06_percent": 1}}, "²⁹Si": {"I": "1/2", "γ/2π_MHz/T": -8.465, "natural_abundance_percent": 4.6832, "tests_on_radicals": {"with s-like spin": {"all_electron_a_in_HSE06_MHz": -416, "VASP's_error_percent": {"HSE06": 1, "r²SCAN": -5, "PBEsol": 2}}, "with pure p spin": {"all_electron_a_in_HSE06_MHz": -145, "VASP's_error_percent": {"HSE06": 3, "r²SCAN": -15, "PBEsol": 8}}, "VASP's_error_in_b_in_HSE06_percent": -1}}, "¹³C": {"I": "1/2", "γ/2π_MHz/T": 10.708, "natural_abundance_percent": 1.07, "tests_on_radicals": {"with s-like spin": {"all_electron_a_in_HSE06_MHz": 288, "VASP's_error_percent": {"HSE06": 1, "r²SCAN": 9, "PBEsol": 5}}, "with pure p spin": {"all_electron_a_in_HSE06_MHz": 83.2, "VASP's_error_percent": {"HSE06": 5, "r²SCAN": 40, "PBEsol": 19}}, "VASP's_error_in_b_in_HSE06_percent": 3}}}, "about_the_shells": "No symmetry was imposed on the runs. The approximate point group has those of the crystal's operations that keep the nearby atoms within 0.07 Å (0.2 Å in a flexible network, if its bonds match), and the main spins and their couplings within 15%, in HSE06 or on a mesh if one was run. Spins and tensors are averaged over it, since the supercell and its k-point often have less symmetry than the defect. Where they split like nuclei by more than that, the group found is too low. A shell is the nuclei of one element that lie about as far from the defect's middle and whose principal values match within about 5% of the largest, by symmetry or by chance. Its values are their mean, and its place, neighbours and axis are those of one of them. Only the defect's own atoms, those with the most spin and the most strongly coupled are given, and none that lies nearly as close to the defect's image in the next cell. The values are for one frozen structure, whose spin can be gathered on fewer atoms than ESR finds. A real centre that hops or tunnels between like distortions shows their average, and one on another of the host's sites may differ.", "approximate_point_group": "Cs", "shells": [{"nucleus": "²⁵Mg", "count": 1, "role": "the defect's own", "place_Å": "0.00 0.83 0.27", "from_the_nearest_atom_with_the_most_spin_Å": 3.0, "neighbours": "3 C at 2.09 to 2.12 Å", "spin_on_each_atom": {"HSE06": 0.033, "DD-PBE0": 0.033, "r²SCAN": 0.029, "PBEsol": 0.032, "PBEsol on the mesh": 0.032}, "spin_in_its_sphere_in_HSE06": {"s": -0.001, "d": 0.003}, "isotropic_a_MHz": {"HSE06": 1.58, "DD-PBE0": 1.31, "r²SCAN": 1.46, "PBEsol": 0.37, "PBEsol on the mesh": -0.09}, "axial_b_MHz": {"HSE06": -0.3, "DD-PBE0": -0.27, "r²SCAN": -0.34, "PBEsol": -0.2, "PBEsol on the mesh": -0.21}, "principal_values_in_HSE06_MHz": [1.94, 1.82, 0.99], "axis_of_b_in_HSE06": "0.00 0.14 0.99", "quadrupole_coupling_eQVzz/h_MHz": {"HSE06": 16.9, "DD-PBE0": 16.7, "r²SCAN": 16.6, "PBEsol": 16.2, "PBEsol on the mesh": 16.4}, "η_in_HSE06": 0.18}, {"nucleus": "²⁹Si", "count": 1, "role": "the one with the most spin in HSE06", "place_Å": "0.00 -0.80 -2.26", "neighbours": "3 C at 1.88 Å", "spin_on_each_atom": {"HSE06": 0.39, "DD-PBE0": 0.376, "r²SCAN": 0.396, "PBEsol": 0.332, "PBEsol on the mesh": 0.33}, "spin_in_its_sphere_in_HSE06": {"s": 0.04, "p": 0.15, "d": 0.002}, "isotropic_a_MHz": {"HSE06": -348, "DD-PBE0": -326, "r²SCAN": -383, "PBEsol": -278, "PBEsol on the mesh": -292}, "axial_b_MHz": {"HSE06": -50.2, "DD-PBE0": -48.5, "r²SCAN": -50.3, "PBEsol": -43.1, "PBEsol on the mesh": -42.5}, "principal_values_in_HSE06_MHz": [-449, -298, -297], "axis_of_b_in_HSE06": "0.00 0.01 1.00"}, {"nucleus": "²⁹Si", "count": 2, "place_Å": "-1.48 -1.75 0.41", "from_the_nearest_atom_with_the_most_spin_Å": 3.2, "neighbours": "3 C at 1.87 to 1.91 Å", "spin_on_each_atom": {"HSE06": 0.095, "DD-PBE0": 0.095, "r²SCAN": 0.096, "PBEsol": 0.093, "PBEsol on the mesh": 0.095}, "spin_in_its_sphere_in_HSE06": {"s": 0.007, "p": 0.025, "d": 0.006}, "isotropic_a_MHz": {"HSE06": -64.5, "DD-PBE0": -63.1, "r²SCAN": -75.7, "PBEsol": -61.5, "PBEsol on the mesh": -60.6}, "axial_b_MHz": {"HSE06": -9.54, "DD-PBE0": -9.43, "r²SCAN": -10.1, "PBEsol": -8.87, "PBEsol on the mesh": -9.34}, "principal_values_in_HSE06_MHz": [-83.6, -56.2, -53.8], "axis_of_b_in_HSE06": "0.94 0.33 -0.02"}, {"nucleus": "²⁹Si", "count": 1, "place_Å": "0.00 0.96 -4.69", "from_the_nearest_atom_with_the_most_spin_Å": 3.01, "neighbours": "4 C at 1.88 to 1.89 Å", "spin_on_each_atom": {"HSE06": 0.021, "DD-PBE0": 0.022, "r²SCAN": 0.021, "PBEsol": 0.022, "PBEsol on the mesh": 0.022}, "spin_in_its_sphere_in_HSE06": {"s": 0.003, "p": 0.006, "d": 0.004}, "isotropic_a_MHz": {"HSE06": -28.8, "DD-PBE0": -28.3, "r²SCAN": -30.9, "PBEsol": -26.4, "PBEsol on the mesh": -28.1}, "axial_b_MHz": {"HSE06": -2.66, "DD-PBE0": -2.58, "r²SCAN": -2.78, "PBEsol": -2.31, "PBEsol on the mesh": -2.29}, "principal_values_in_HSE06_MHz": [-34.1, -26.5, -25.7], "axis_of_b_in_HSE06": "0.00 0.33 0.95"}, {"nucleus": "¹³C", "count": 1, "place_Å": "0.00 0.99 -2.82", "from_the_nearest_atom_with_the_most_spin_Å": 1.88, "neighbours": "4 Si at 1.88 to 1.91 Å", "spin_on_each_atom": {"HSE06": 0.05, "DD-PBE0": 0.05, "r²SCAN": 0.049, "PBEsol": 0.048, "PBEsol on the mesh": 0.047}, "spin_in_its_sphere_in_HSE06": {"s": 0.003, "p": 0.021}, "isotropic_a_MHz": {"HSE06": 18.9, "DD-PBE0": 16.9, "r²SCAN": 24.0, "PBEsol": 11.8, "PBEsol on the mesh": 13.8}, "core's_part_of_a_in_HSE06_MHz": -4.18, "axial_b_MHz": {"HSE06": 4.83, "DD-PBE0": 4.78, "r²SCAN": 4.93, "PBEsol": 4.45, "PBEsol on the mesh": 4.34}, "principal_values_in_HSE06_MHz": [28.5, 14.1, 14.0], "axis_of_b_in_HSE06": "0.00 -0.57 0.82"}, {"nucleus": "¹³C", "count": 2, "place_Å": "-1.54 -1.72 2.28", "from_the_nearest_atom_with_the_most_spin_Å": 4.88, "neighbours": "4 Si at 1.87 to 1.90 Å", "spin_on_each_atom": {"HSE06": 0.03, "DD-PBE0": 0.03, "r²SCAN": 0.031, "PBEsol": 0.029, "PBEsol on the mesh": 0.031}, "spin_in_its_sphere_in_HSE06": {"s": 0.003, "p": 0.013}, "isotropic_a_MHz": {"HSE06": 21.3, "DD-PBE0": 20.5, "r²SCAN": 24.4, "PBEsol": 18.3, "PBEsol on the mesh": 16.1}, "core's_part_of_a_in_HSE06_MHz": -2.27, "axial_b_MHz": {"HSE06": 2.71, "DD-PBE0": 2.68, "r²SCAN": 2.78, "PBEsol": 2.54, "PBEsol on the mesh": 2.75}, "principal_values_in_HSE06_MHz": [26.7, 18.7, 18.4], "axis_of_b_in_HSE06": "-0.37 -0.10 0.92"}, {"nucleus": "²⁹Si", "count": 2, "place_Å": "-1.54 -1.71 -4.70", "from_the_nearest_atom_with_the_most_spin_Å": 3.03, "neighbours": "4 C at 1.88 to 1.89 Å", "spin_on_each_atom": {"HSE06": 0.016, "DD-PBE0": 0.017, "r²SCAN": 0.016, "PBEsol": 0.018, "PBEsol on the mesh": 0.017}, "spin_in_its_sphere_in_HSE06": {"s": 0.003, "p": 0.005, "d": 0.003}, "isotropic_a_MHz": {"HSE06": -22.4, "DD-PBE0": -22.3, "r²SCAN": -23.7, "PBEsol": -22.3, "PBEsol on the mesh": -22.8}, "axial_b_MHz": {"HSE06": -1.97, "DD-PBE0": -1.94, "r²SCAN": -2.02, "PBEsol": -1.81, "PBEsol on the mesh": -1.69}, "principal_values_in_HSE06_MHz": [-26.3, -20.7, -20.1], "axis_of_b_in_HSE06": "-0.26 -0.14 0.96"}, {"nucleus": "²⁹Si", "count": 2, "place_Å": "-3.08 -2.60 2.88", "from_the_nearest_atom_with_the_most_spin_Å": 6.26, "neighbours": "4 C at 1.88 to 1.89 Å", "spin_on_each_atom": {"HSE06": 0.01, "DD-PBE0": 0.01, "r²SCAN": 0.01, "PBEsol": 0.011, "PBEsol on the mesh": 0.01}, "spin_in_its_sphere_in_HSE06": {"s": 0.002, "p": 0.003, "d": 0.002}, "isotropic_a_MHz": {"PBEsol": -16.2, "PBEsol on the mesh": -11.5}, "axial_b_MHz": {"HSE06": -1.16, "DD-PBE0": -1.15, "r²SCAN": -1.28, "PBEsol": -1.09, "PBEsol on the mesh": -1.16}, "principal_values_in_HSE06_MHz": [-18.2, -14.9, -14.5], "axis_of_b_in_HSE06": "0.83 0.55 0.07"}], "agreement_between_methods": {"about": "Each is against HSE06. The overlap is 1 − Σ|s − s′|/Σ(|s| + |s′|) over all atoms, and is 1 where their spins are the same. The counts and the mean are over the shells above that have a principal value of 5 MHz or more in HSE06, and the mean is of the changes' sizes, in the principal value whose axis lies nearest to that of HSE06's largest.", "DD-PBE0": {"overlap_of_the_atoms'_spins": 0.98, "shells_with_the_same_sign_of_a": "7 of 7", "same_strongest_shell": true, "mean_change_in_the_largest_principal_value_percent": 3}, "r²SCAN": {"overlap_of_the_atoms'_spins": 0.99, "shells_with_the_same_sign_of_a": "7 of 7", "same_strongest_shell": true, "mean_change_in_the_largest_principal_value_percent": 11}, "PBEsol": {"overlap_of_the_atoms'_spins": 0.93, "shells_with_the_same_sign_of_a": "7 of 7", "same_strongest_shell": true, "mean_change_in_the_largest_principal_value_percent": 11}}, "host_crystal": {"space_group": "P6_3mc", "primitive_cell_Å": ["3.0779 0.0000 0.0000", "-1.5390 2.6655 0.0000", "0.0000 0.0000 10.0772"], "supercell_matrix": [[0, 4, 0], [2, -1, -1], [-5, -2, 0]], "nearest_image_Å": 12.3}, "run_times": ["a rough start in PBEsol or PBEsol+U, an HSE06 relaxation, and the couplings in HSE06 and then in the three other methods, and in PBEsol on a mesh, in VASP (159 atoms): 3,479 s on 16 vCPUs (AMD EPYC)."]}